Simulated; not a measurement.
{"formula": "Cu2GaAlSe2S2", "space_group": "C2", "property": "Raman spectrum", "method": {"name": "harmonic modes at Γ, from force constants, Born charges and Raman tensors by perturbation theory in r²SCAN, with Placzek's formula for a powder's areas at 532 nm and 300 K, off resonance", "program": "The DFT code, with our own scripts for the modes, their symmetries and their areas", "known_error": "In our tests on 40 insulators, half of 110 measured Raman lines were met within 1.4%, and nine in ten within 7%; the line of largest area was the one that is measured strongest in 8 of 10 crystals (whose spectra we took from memory), and no efficiency was set against a measured one."}, "notes": ["Strongest means of largest area. Widths aren't calculated, and a narrow line may stand taller.", "Only a few kinds of bond are examined in naming a mode's motion, so it may also stretch others.", "The remaining notes are on the crystal's structure and ground state.", "r²SCAN puts Cu's and Ag's filled d levels too high, so such a compound's gap is typically 0.6 to 1.1 eV too narrow, and can close."], "caution": "Some of these results are doubtful; see the notes after them.", "values": {"lines_allowed_by_symmetry": 21, "strongest_line_cm-1": 229, "strongest_line_percent_of_area": 29, "strongest_line_efficiency_1e-9_per_cm_per_sr": 2300, "total_efficiency_1e-9_per_cm_per_sr": 7900, "lines": [{"frequency_cm-1": 67, "symmetry": "B", "area_percent_of_strongest": 10, "kinetic_energy_and_motion": "Cu 66%, Se 18%"}, {"frequency_cm-1": 79, "symmetry": "B", "area_percent_of_strongest": "<1", "kinetic_energy_and_motion": "Cu 70%"}, {"frequency_cm-1": 92, "symmetry": "A", "area_percent_of_strongest": "<1", "kinetic_energy_and_motion": "Cu 50%, Ga 27%, Se 18%"}, {"frequency_cm-1": 102, "symmetry": "A", "area_percent_of_strongest": 2, "kinetic_energy_and_motion": "Cu 68%, Se 18%"}, {"frequency_cm-1": 110, "symmetry": "B", "area_percent_of_strongest": 2, "kinetic_energy_and_motion": "Se 38%, Cu 31%, Ga 22%"}, {"frequency_cm-1": 125, "symmetry": "B", "area_percent_of_strongest": "<1", "kinetic_energy_and_motion": "Cu 45%, Ga 29%, S 15%"}, {"frequency_cm-1": 155, "symmetry": "B", "area_percent_of_strongest": 10, "kinetic_energy_and_motion": "Cu 45%, Se 28%, Ga 19%"}, {"frequency_cm-1": 182, "symmetry": "A", "area_percent_of_strongest": 41, "kinetic_energy_and_motion": "Se 63%, Cu 26%"}, {"frequency_cm-1": 182, "symmetry": "B", "area_percent_of_strongest": 35, "kinetic_energy_and_motion": "Se 51%, Cu 38%"}, {"frequency_cm-1": 190, "symmetry": "A", "area_percent_of_strongest": 16, "kinetic_energy_and_motion": "Se 78%, Cu 19%"}, {"frequency_cm-1": 194, "symmetry": "B", "area_percent_of_strongest": 2, "kinetic_energy_and_motion": "Cu 30%, S 27%, Al 19%"}, {"frequency_cm-1": 229, "symmetry": "A", "area_percent_of_strongest": 100, "kinetic_energy_and_motion": "Se 55%, Ga 33%"}, {"frequency_cm-1": 254, "symmetry": "B", "area_percent_of_strongest": 2, "kinetic_energy_and_motion": "Ga 52%, Se 45%"}, {"frequency_cm-1": 269, "symmetry": "B", "area_percent_of_strongest": 16, "kinetic_energy_and_motion": "S 80%, Cu 17%; stretches Cu–S"}, {"frequency_cm-1": 277, "symmetry": "A", "area_percent_of_strongest": 16, "kinetic_energy_and_motion": "S 69%, Se 21%; stretches Cu–S"}, {"frequency_cm-1": 280, "symmetry": "A", "area_percent_of_strongest": 27, "kinetic_energy_and_motion": "S 72%, Al 18%; stretches Cu–S"}, {"frequency_cm-1": 322, "symmetry": "B", "area_percent_of_strongest": 12, "kinetic_energy_and_motion": "S 74%, Ga 22%"}, {"frequency_cm-1": 328, "symmetry": "A", "area_percent_of_strongest": 47, "kinetic_energy_and_motion": "S 81%"}, {"frequency_cm-1": 361, "symmetry": "B", "area_percent_of_strongest": 1, "kinetic_energy_and_motion": "Al 81%, Se 17%"}, {"frequency_cm-1": 400, "symmetry": "A", "area_percent_of_strongest": "<1", "kinetic_energy_and_motion": "Al 54%, S 42%; stretches Al–S"}, {"frequency_cm-1": 417, "symmetry": "B", "area_percent_of_strongest": 2, "kinetic_energy_and_motion": "Al 57%, S 43%; stretches Al–S"}], "optical_modes_by_where_symmetry_allows_them": {"Raman and infrared": "9A + 12B"}, "mean_electronic_permittivity": 7.32}, "structure": {"cell": {"a": 7.705, "b": 10.788, "c": 5.462, "beta": 135.1}, "sites": [["Cu", "2a", 0, 0, 0], ["Cu", "2b", 0, 0.2795, 0.5], ["Ga", "2a", 0, 0.5131, 0], ["Al", "2b", 0, 0.7711, 0.5], ["Se", "4c", 0.2442, 0.1417, 0.9971], ["S", "4c", 0.249, 0.8897, 0.5072]], "relaxed_in": "r²SCAN", "starting_structure": "a calculated one from the Materials Project"}, "ground_state": {"method": "r²SCAN", "program": "dft", "energy_above_hull_meV_per_atom": 30, "magnetic_order": "none"}, "notes_on_the_results": {"notes": ["In the vibration at 229 cm⁻¹, with the largest move of an atom taken as 0.1 Å, the first-order changes of length include +0.01 to +0.06 Å for Cu–S (2.29 Å long), +0.03 Å for Al–Se (2.39 Å long), −0.14 Å for Ga–Se (2.40 Å long) and +0.02 Å for Cu–Se (2.43 Å long).", "For the three strongest lines, the sites with at least 15% of the kinetic energy are: Se (55%) and Ga (33%) in the A line at 229 cm⁻¹; S (81%) in the A line at 328 cm⁻¹; Se (63%) and Cu1 (25%) in the A line at 182 cm⁻¹. An element's sites are numbered in the structure's order.", "With a least direct gap of only 1.34 eV in r²SCAN, the Raman strengths are rough, and in our test a gap of 1.2 eV gave ZnO the wrong strongest line. They grow fast as a gap narrows, so any error in the gap shows in them, and a laser of 2.33 eV that is near the real gap, or above it, gives other strengths, by resonance.", "Polar modes are given at their transverse frequencies, with only the Raman area that is scattered within about 15 cm⁻¹ of those. Their longitudinal and oblique waves scatter at other frequencies, up to 441 cm⁻¹, and are left out of the lines, the total and the shares.", "A separate calculation of its harmonic spectrum, by frozen waves, found no imaginary mode at its own wavevectors."]}, "run_times": {"this_property": ["r²SCAN DFPT Γ-point phonons, permittivity and Born charges with their ground state (8 atoms, 128 k-points, further k-points of its own for the field's response): 93 s on 16 vCPUs (AMD EPYC).", "r²SCAN DFPT Raman tensors and χ⁽²⁾ with their ground state (8 atoms, 80 k-points, 490-point k-mesh for the density and further k-points of its own for the field's response): 5.0 min on 16 vCPUs (AMD EPYC).", "Together these used 1.7 vCPU-hours."]}}